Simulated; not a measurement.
{"formula": "Pt9ZnSb2", "space_group": "P4/mmm", "property": "Mössbauer parameters", "of": {"nucleus": "121Sb"}, "method": {"name": "r²SCAN", "program": "dft", "known_error": "In our tests its isomer shifts missed 16 measured ones by 0.5 mm/s on average, and its quadrupole couplings missed 83 measured ones of various elements, three of them Sb's, by 10% in the median."}, "notes": ["The parameters are for atoms at rest. Velocities are for the γ ray of 37.13 keV. The coupling is eQVzz, for the ground level's tabulated quadrupole moment Q of −543 mb (Stone, IAEA, INDC(NDS)-0833, 2021).", "The isomer shift is against InSb, from the density at the nucleus by a straight line that is fitted to the measured shifts of 16 sites. In our tests that line put InSb itself at +0.47 mm/s, and not at zero. How well it ranks similar crystals hasn't been tested.", "Spin–orbit coupling is left out, which can move the gradients at and beside Pt and Sb. In our tests it moved some heavy elements' by next to nothing, and Bi's in Bi₂Se₃ by over half."], "values": {"sites": {"Sb": {"isomer_shift_mm_per_s": 0.61, "quadrupole_coupling_mm_per_s": -0.87, "Vzz_1e21_V_per_m2": 1.98, "asymmetry": 0, "Vzz_axis": "along c"}}}, "structure": {"cell": {"a": 3.998, "c": 12.009}, "sites": [["Pt", "1a", 0, 0, 0], ["Pt", "2e", 0, 0.5, 0.5], ["Pt", "2g", 0, 0, 0.3349], ["Pt", "4i", 0, 0.5, 0.1591], ["Zn", "1c", 0.5, 0.5, 0], ["Sb", "2h", 0.5, 0.5, 0.3189]], "relaxed_in": "r²SCAN", "starting_structure": "a calculated one from the Alexandria database"}, "ground_state": {"method": "r²SCAN", "program": "dft", "energy_above_hull_meV_per_atom": 51, "magnetic_order": "none"}, "notes_on_the_results": {"notes": ["By Löwdin's projections, Sb's valence shell holds 1.68 s and 3.07 p electrons, of which the p orbital along the axis of Vzz holds 1.01 electrons, and the two across it 1.03 each on average. These counts move charge from anions to cations, so they compare only between sites with like neighbours, and to about 0.03 electron. In our tests an imbalance of under 0.2 electron followed the gradient poorly. In a few test crystals an s electron was worth about −19 mm/s of shift, and a p electron +1."]}, "run_times": {"this_property": ["r²SCAN single point with electric field gradients (12 atoms, 968 k-points): 13 s on 16 vCPUs (AMD EPYC).", "r²SCAN single point with electric field gradients (12 atoms, 486 k-points): 37 s on 4 vCPUs (AMD EPYC).", "r²SCAN single point (12 atoms, 486 k-points): 43 s on 4 vCPUs (AMD EPYC).", "Together these used 8.8 vCPU-minutes."]}}